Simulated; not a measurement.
{"formula": "MgZnSi2P4", "space_group": "I-4", "property": "relaxed structure and formation energy", "method": {"name": "r²SCAN", "program": "dft", "known_error": "On compounds other than oxides and halides in our tests, it missed measured formation enthalpies by 0.06 eV per atom and volumes by 1.6% on average. Its competing phases and elements may have used any of our builds. Put on one zero, their energies agreed within 0.13 meV per atom in nine of ten, but about one magnetic run in fifty ended in another state."}, "notes": ["A learned potential took the relaxation's first steps, and DFT finished it. No distortion of lower symmetry was looked for, except any that an order of spins or orbitals brings, so the crystal may be unstable against one.", "The hull is built from a list of measured and predicted phases of these elements, in the same method. Most of those were relaxed by a learned potential and then loosely by DFT, which in a few left the potential's cell as it was.", "A label such as Si1 counts that element's sites, in the structure's order.", "The formation energy is relative to hcp Mg, hcp Zn, diamond Si and black P (measured enthalpies usually start from red P or else from white P, which lies higher).", "Our list of phases has no other structure of this formula, so none was compared.", "The gap in r²SCAN is typically 20 to 30% too narrow, by our tests."], "structure": {"cell": {"a": 5.525, "c": 10.435}, "sites": [["Mg", "2a", 0, 0, 0], ["Zn", "2c", 0, 0.5, 0.25], ["Si", "2b", 0, 0, 0.5], ["Si", "2d", 0, 0.5, 0.75], ["P", "8g", 0.2201, 0.2413, 0.6289]], "relaxed_in": "r²SCAN", "before_relaxation": {"source": "a calculated one from the Open Quantum Materials Database", "space_group": "I-4", "cell": {"a": 5.558, "c": 10.447}, "sites": [["Mg", "2a", 0, 0, 0], ["Zn", "2c", 0, 0.5, 0.25], ["Si", "2b", 0, 0, 0.5], ["Si", "2d", 0, 0.5, 0.75], ["P", "8g", 0.22, 0.2421, 0.6285]]}}, "values": {"formation_energy_eV_per_atom": -0.449, "energy_above_hull_meV_per_atom": 16, "cohesive_energy_eV_per_atom": 3.71, "band_gap_eV": 1.6, "gap_is_direct": true, "least_direct_gap_eV": 1.6, "density_g_per_cm3": 2.81, "volume_Å3_per_atom": 19.9, "magnetic_order": "none", "dimensions_of_bonding": 3, "is_polar": false, "nearest_neighbours_Å": {"Si–P": 2.25, "Zn–P": 2.4, "Mg–P": 2.5}, "neighbours": {"Mg": "4 P at 2.50 Å [MgP₄ tetrahedron, angles 107 to 115°]", "Zn": "4 P at 2.40 Å [ZnP₄ tetrahedron, angles 106 to 116°]", "Si1": "4 P at 2.25 Å [SiP₄ tetrahedron]", "Si2": "4 P at 2.26 Å [SiP₄ tetrahedron]", "P": "2 Si at 2.25 and 2.26 Å, 1 Zn at 2.40 Å and 1 Mg at 2.50 Å"}, "shortest_distances_of_other_pairs_Å": {"Mg–Zn": 3.8, "Mg–Si": 3.8, "Zn–Si": 3.8, "Si–Si": 3.8}, "lowest_mixture_of_other_formulas": [{"formula": "MgSiP2", "space_group": "I-42d", "share_of_atoms": 0.5, "formation_energy_eV_per_atom": -0.527, "structure_is_from": "the Materials Project"}, {"formula": "ZnSiP2", "space_group": "I-42d", "share_of_atoms": 0.5, "formation_energy_eV_per_atom": -0.404, "structure_is_from": "the Materials Project"}], "energy_above_that_mixture_meV_per_atom": 16}, "notes_on_the_results": {"notes": ["Through its 4 P, Mg shares corners with 4 Zn and 8 Si. Through its 4 P, Zn shares corners with 4 Mg and 8 Si. Through its 4 P, each Si shares corners with 4 Mg, 4 Zn and 4 Si (Si–P–Si 115°).", "No moments survive from a start with parallel spins.", "The band gap is direct, at Γ."]}, "run_times": {"relaxation_and_ground_state": ["The learned potential PET-MAD, first guess at the structure, which DFT may not use (8 atoms): 10 s on 4 vCPUs (Intel Xeon).", "r²SCAN single point, 2 runs (8 atoms): 5 s (4×4×4 k-mesh, spin-polarised) and 5 s (245 k-points) on 4 vCPUs (AMD EPYC).", "r²SCAN relaxation (8 atoms, 4×4×4 k-mesh, 4 steps): 4 s on 4 vCPUs (AMD EPYC).", "r²SCAN single point with band energies, 2 runs (8 atoms, 4×4×4 k-mesh): 4 s (bands at 3 k-points) and 7 s (bands at 80 k-points) on 4 vCPUs (AMD EPYC).", "Together these used 2.3 vCPU-minutes."]}}